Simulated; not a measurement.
{"formula": "C16H12CoO6", "space_group": "P2_1/c", "property": "effective masses", "method": {"name": "r²SCAN+rVV10 without spin–orbit coupling or phonons, as the bare bands' conductivity masses, averaged over each edge's carriers at 300 K", "program": "The DFT code and BoltzTraP2 26.3.1", "known_error": "We have no test on magnets or on bands as narrow as its holes', whose masses depend strongly on the functional, and whose real carriers often hop as small polarons."}, "notes": ["A carrier's mass is the harmonic mean over directions.", "The distance to the next band is the least at one k-point, among the states within 0.1 eV of the edge.", "The moments are held in their order, which a real crystal may have lost at 300 K. Another order, even of nearly the same energy, can halve or double a heavy mass.", "Values are capped at 50 mₑ. A heavier mass is only rough, and the interpolation's noise can make it far too light.", "Coordinates of k are in the reciprocal axes of the conventional cell.", "The remaining notes are on the crystal's structure and ground state.", "Without a U, the gap in r²SCAN+rVV10 of a compound with moments on an open d shell can be several times too narrow.", "r²SCAN+rVV10 can choose the wrong magnetic order, or give one to a crystal that really has none."], "caution": "Some of these results are doubtful; see the notes after them.", "values": {"electron_mass_mₑ": 2.3, "electron_masses_by_direction_mₑ": {"at 3° from [101]": 1.0, "along b": 3.7, "at 21° from [10−1]": 16}, "electron_density_of_states_mass_mₑ": 5.4, "effective_density_of_conduction_states_at_300_K_per_cm3": 3.2e+20, "conduction_bottom_at": "near k = (0.25, 0.38, −0.33)", "distance_to_the_next_conduction_band_of_its_spin_eV": 0.1, "hole_mass_mₑ": "over 50", "hole_masses_by_direction_mₑ": {"along c": 46, "along b": "over 50", "normal to the bc plane": "over 50"}, "hole_density_of_states_mass_mₑ": 16, "effective_density_of_valence_states_at_300_K_per_cm3": 1.7e+21, "valence_top_at": "Γ", "distance_to_the_next_valence_band_of_its_spin_eV": 0.18}, "structure": {"cell": {"a": 11.844, "b": 6.478, "c": 8.604, "beta": 95.05}, "sites": [["Co", "2a", 0, 0, 0], ["H", "4e", 0.0817, 0.0641, 0.4666], ["H", "4e", 0.1815, 0.1552, 0.6188], ["H", "4e", 0.229, 0.0563, 0.4407], ["H", "4e", 0.3124, 0.6063, 0.7263], ["H", "4e", 0.3569, 0.2356, 0.0452], ["H", "4e", 0.4997, 0.6945, 0.8476], ["C", "4e", 0.1137, 0.7166, 0.2508], ["C", "4e", 0.1625, 0.1413, 0.493], ["C", "4e", 0.2267, 0.6419, 0.3215], ["C", "4e", 0.2421, 0.0395, 0.9103], ["C", "4e", 0.3229, 0.7577, 0.2993], ["C", "4e", 0.3488, 0.096, 0.9766], ["C", "4e", 0.4293, 0.7055, 0.3677], ["C", "4e", 0.4442, 0.5281, 0.4603], ["O", "4e", 0.0239, 0.6738, 0.3119], ["O", "4e", 0.1168, 0.6744, 0.6293], ["O", "4e", 0.1485, 0.1577, 0.9243]], "relaxed_in": "r²SCAN+rVV10", "starting_structure": "a measured one from the Crystallography Open Database"}, "ground_state": {"method": "r²SCAN+rVV10", "program": "dft", "energy_above_hull_meV_per_atom": 219, "magnetic_order": "antiferromagnetic", "kind_of_order_is_decided_in_this_method": false}, "notes_on_the_results": {"notes": ["Holes, whose edge lies at Γ: 46.0 mₑ along c, 93 along b and 450 normal to the bc plane, with a harmonic mean of 86. Their density-of-states mass, with all bands and valleys, is 16.4 mₑ. At the edge's own wavevector, the next band of its spin lies 0.23 eV lower. Among the states within 0.1 eV of the edge, that vertical distance falls to about 0.18 eV.", "HSE06 puts the conduction bottom at zone-boundary point k = (0, 0.5, 0), so the electrons' masses may differ from these.", "The gap of these bands, 1.39 eV, is well under HSE06's, 3.18, but HSE06 can overstate the gaps of such compounds, so either may be the nearer."]}, "run_times": {"this_property": ["r²SCAN+rVV10 single point with band energies, 6 runs (70 atoms, 60 k-points, spin-polarised): from 1.7 min (bands at 267 k-points) to 7.2 min (bands at 320 k-points) on 16 vCPUs (AMD EPYC), summing to 23 min.", "BoltzTraP2, band interpolation and Boltzmann transport (70 atoms, 12 bands, 567 irreducible k-points): 6 s on 4 vCPUs (AMD EPYC).", "Together these used 6.0 vCPU-hours."]}}